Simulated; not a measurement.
{"formula": "C7H10N2", "space_group": "P2_1/c", "property": "point defect", "of": {"defect": "S on N's site", "site": ["N", "4e", 0.3414, 0.1824, 0.4266]}, "method": {"name": "r²SCAN+rVV10 supercell at one k-point, searched from several starting structures in PBEsol, corrected for its size, and set against HSE06's band edges", "program": "VASP 6.6.1, with our DFT code for the band edges and the permittivity, and pydefect 0.10.1 for the correction"}, "notes": ["Charges from +1 to −1 were calculated, in a supercell of 152 atoms whose images lie 10.7 Å apart. There, at one mean-value k-point, away from Γ, VASP relaxed 14 defect structures with PBEsol, and then, with r²SCAN+rVV10, the best at each charge that the defect held. A relaxation stops, often at its first step in the second functional, once it is predicted to gain under 4 meV more in the first or 8 meV in the second, and that gain is counted. One that runs out of steps may have up to 50 meV left. The size correction (after Kumagai and Oba) uses a static permittivity of 2.9 to 3.8 by axis. Of two sites it is on the one that is lowest at a charge of +1, by 0.13 eV in PBEsol. Its other charges were started only there, and on another site its levels may differ.", "Only the nearest neighbours are listed, so longer bonds may be left out.", "The remaining notes are on the crystal's structure and ground state.", "In a crystal of molecules, the gap in r²SCAN+rVV10 was typically 35 to 45% narrower than by G₀W₀ in our tests."], "caution": "Some of these results are doubtful; see the notes after them.", "structure": {"cell": {"a": 11.506, "b": 7.467, "c": 7.603, "beta": 89.79}, "sites": [["C", "4e", 0.0984, 0.1721, 0.3302], ["C", "4e", 0.1572, 0.5563, 0.6036], ["C", "4e", 0.1883, 0.0594, 0.2398], ["C", "4e", 0.2391, 0.6629, 0.5196], ["C", "4e", 0.3046, 0.0664, 0.2939], ["C", "4e", 0.3546, 0.6537, 0.5717], ["C", "4e", 0.3886, 0.5401, 0.7077], ["H", "4e", 0.0128, 0.1514, 0.2725], ["H", "4e", 0.0668, 0.5631, 0.5649], ["H", "4e", 0.0918, 0.1404, 0.4708], ["H", "4e", 0.1188, 0.1848, 0.8219], ["H", "4e", 0.2141, 0.7507, 0.4128], ["H", "4e", 0.2768, 0.2417, 0.4961], ["H", "4e", 0.42, 0.7313, 0.5022], ["H", "4e", 0.4022, 0.1302, 0.5095], ["H", "4e", 0.4397, 0.0987, 0.8167], ["H", "4e", 0.4671, 0.5905, 0.208], ["N", "4e", 0.3414, 0.1824, 0.4266], ["N", "4e", 0.504, 0.5351, 0.7665]], "relaxed_in": "r²SCAN+rVV10", "starting_structure": "a measured one from the Crystallography Open Database"}, "values": {"stable_charges": null, "transition_levels": null, "formation_energy_with_fermi_level_at_valence_band_top_eV": null, "formation_energy_with_fermi_level_in_mid_gap_eV": null}, "ground_state": {"method": "r²SCAN+rVV10", "program": "our DFT code", "energy_above_hull_meV_per_atom": 105, "magnetic_order": "none"}, "notes_on_the_results": {"notes": ["The band edges are HSE06's, by our DFT code, 4.3 eV apart. Aligned by the mean electrostatic potential, HSE06's valence-band top lies 0.40 eV below r²SCAN+rVV10's, and its conduction-band bottom 0.37 eV above r²SCAN+rVV10's, whose gap is 3.53 eV with the supercell's settings. Unless it is said below, a deep level stays put while those edges move, so its depth changes by that edge's shift.", "The defect's levels aren't settled, since at a charge of −1 a run didn't finish or didn't settle.", "The study goes on without counting those runs of the defect, so none of the numbers below is settled. As the Fermi level rises through the gap, the defect's charge goes from +1 to 0, then −1. (+1/0) lies 1.87 eV above the valence-band top and 2.43 eV below the conduction-band bottom. (0/−1) lies 3.19 eV above the valence-band top and 1.12 eV below the conduction-band bottom. A missing state could only deepen the donor level.", "At a charge of +1, it has 1 H at 1.34 Å, where N had 2 H at 1.02 Å (of which 1 H is now 2.30 Å away), and one H atom has moved 1.3 Å away from the defect's site. At a charge of 0, with one unpaired electron and 71% of the atoms' spin on four C, it has 1 H at 1.36 Å, where N had 2 H at 1.02 Å (of which 1 H is now 2.71 Å away), and lies 0.3 Å off the site, and 2 H atoms have moved 1.7 to 2.1 Å away from the defect's site. At a charge of −1, it has 1 H at 1.36 Å, where N had 2 H at 1.02 Å (of which 1 H is now 2.72 Å away), and lies 0.4 Å off the site, and 2 H atoms have moved 1.7 to 2.1 Å away from the defect's site.", "Formation energy, not settled: 2.28 eV with the Fermi level in mid-gap (0.41 eV at the valence-band top and 1.17 eV at the conduction-band bottom), with chemical potentials, counted from the elements at 0 K, of −0.58 eV for S and −0.49 eV for N, in equilibrium with elemental C, solid CH₄ from the Materials Project, solid NH₃ from the Materials Project and solid (NH₄)₂S from OQMD. By these energies the crystal can't form from H₂ and N₂ at 1000 K and 1 bar (−0.71 eV for H and −1.03 eV for N), so, of the growths that its competing phases allow, the one that needs the least of those gases is taken, whether or not it is the best. These energies put the crystal 105 meV per atom above its competing phases of other formulas, so it is taken as level with them, which narrows the chemical potentials' range or fixes them.", "At a charge of +1 the defect can capture an electron from the conduction-band bottom, which frees 2.43 eV. Its luminescence isn't settled, since with the atoms held the charge of 0 didn't stay on the defect, so these numbers are only for information. The atoms then rearrange, by 7.0 amu^½ Å in mass-weighted distance, and give 1.43 eV to phonons, so the emission peaks at 0.99 eV. Of that relaxation, 0.07 eV is the correction for the cell's size, mostly for the ions' polarisation beyond it. The motion and its forces are only those within the cell. An atom moves by 1.5 Å or more, so that distance is too long if a like site lies nearer. By the forces that set off that motion, the phonons' mean energy is 34 meV, and so the Huang–Rhys factor is 42. That makes the band 0.52 eV wide at half its height in the cold, and 0.69 eV at 300 K. The two states' parabolas cross 0.17 eV up, which is the classical barrier to capture without light. Any error in HSE06's gap passes into these energies.", "At a charge of −1 at least one starting structure didn't settle, or rearranged the whole cell, and is left out.", "The remaining notes are on the crystal's structure and ground state.", "Its volume ends 8% smaller than in the measured structure from which it began. The calculation leaves out thermal and zero-point expansion."], "on_the_method": {"known_error": "Twenty donors' levels were 0.15 eV from measured ones on average, but the seven deeper than 0.1 eV were 0.4 off and the worst 1.4; formation energies were 0.5 eV off for Schottky and Frenkel pairs, nearly all in halides, and a like calculation of neutral oxygen vacancies was 0.8 eV off."}}, "run_times": {"this_property": ["Our DFT code, r²SCAN single point, 2 runs (76 atoms): 11 s (18 k-points) and 16 s (75 k-points) on 16 vCPUs.", "Our DFT code, r²SCAN single point with band energies, 3 runs (76 atoms): from 22 s (32 k-points, bands at 4 k-points) to 40 s (18 k-points, bands at 67 k-points) on 16 vCPUs (Intel Xeon), summing to 86 s.", "Our DFT code, HSE06 single point with band energies (76 atoms, 8 k-points, bands at 2 k-points): 3.9 min on 16 vCPUs (Intel Xeon).", "Our DFT code, r²SCAN DFPT Γ-point phonons, permittivity and Born charges with their ground state (76 atoms, 18 k-points, further k-points of its own for the field's response): 2.0 min on 16 vCPUs (AMD EPYC).", "pydefect, finite-size charge corrections, 16 runs: 2 to 3 s each on 4 vCPUs, summing to 37 s.", "Its runs, timed or not, include those on the perfect crystal, and any on an element, but not those behind its hull of competing phases."]}}